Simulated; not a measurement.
{"property": "core-level binding energies and their shifts (XPS)", "surface": "bare W(110)", "species": "What this step leaves on the surface.", "step": "Dissociative adsorption, on bare W(110): CoCp₂ dissociates at its bond to Cp", "equation": "CoCp₂ → Co(C₅H₅)* + C₅H₅*", "notation": "A star marks what is bound to the surface. Cp is cyclopentadienyl.", "molecules": ["CoCp₂, bis(cyclopentadienyl)cobalt"], "structure_from": "r²SCAN+rVV10 in our DFT code relaxed it, after a search with a learned potential. In that functional the step's energy is -5.55 eV, where a negative one is downhill. That doesn't show that the step occurs, and the product may have lower forms.", "series": ["Core levels after a step on several surfaces: CoCp₂ dissociates at its bond to Cp, changing the surface", "Core levels after a step on bare W(110): M(C₅H₅)₂ dissociates at its bond to Cp, changing the central atom M"], "slab": "The slab was cut from the bulk crystal, with 4 atomic layers. The lowest 2 are held at the bulk's places. Here its cell has 64 W, Co, 10 C and 10 H in all, on 1.13 nm², which makes 0.88 of the added species per nm².", "definition": "A binding energy is the energy that takes one electron out of that atom's core shell, with the other electrons relaxed and the nuclei held, as in the main line of an X-ray photoelectron spectrum (XPS). It counts from the Fermi level. For a shift from a gas, the clean face's work function is added. A shift is this line less the other, so that a positive one is a higher binding energy. Its initial-state part is the change in the depth of the shell's Kohn–Sham level without a hole, and its final-state part is the rest, which is negative where the hole is better screened. Satellites, multiplets and vibrations are left out.", "method": "Plane-wave PAW DFT in VASP 6.6.1, in r²SCAN, RPBE and PBEsol, all on that one structure, with a cutoff of 450 eV, real-space projectors, Gaussian smearing of 0.15 eV, a Γ-centred 3×3 mesh, and the Coulomb kernel cut off across the vacuum. The PAW files are W_sv_GW, Co, C and H. Each energy is the difference of two self-consistent total energies, with and without the hole (ΔSCF). The hole is spherical and has no spin, and the rest of the core is frozen. The runs have no spin. The electron goes to the Fermi level. Our own classical correction, for a charge and its mirror image with the calculated dipole, takes out the repulsion of the hole's periodic images. Charges are Bader's, from critic2, and count the hole's own. They're only a rough guide to a shift, since a hole makes its atom's basin swell, and the border between two atoms of one element moves easily. So a species' gain of Bader electrons overstates what the hole draws from the slab, most of all where its atom is bonded to the surface. A bond here is a distance within about 0.4 Å of the sum of two covalent radii.", "scale": "The calculation gives only differences, so each functional is made to match one measured line of each element, which no shift depends on: Co 2p3/2 at 778.06 eV from the Fermi level in CoTe₂ (as given by Shelke et al., 2025); C 1s at 290.84 eV in CH4 gas (as given by Wang and Chong, 2025); W 4f7/2 at 31.4 eV from the Fermi level in tungsten (as given by the X-Ray Data Booklet).", "known_errors": "Our lab check was on faces of metals, clean and with atoms or small molecules. r²SCAN missed 19 measured shifts of the substrate's own top atoms by 0.07 eV on average, or 20% of their mean size (RPBE by 0.06 eV and PBEsol by 0.06 eV), and by 0.1 at most, and had the right sign in 15 of the 15 of 0.2 eV or more. It missed 34 binding energies by 0.20 eV on average, or 0.05% (RPBE by 0.26 eV and PBEsol by 0.27 eV), and by 0.7 at most. In a change of those from one species or surface to another it missed by 0.29 eV, or 23% of the changes' mean size. That met our own marks. It had no case like this one, with such a species on this sort of substrate, so these values' errors may be larger. A transition metal's own line in a compound is less sure: r²SCAN missed 6 measured shifts of Ti, Cr, Fe and Co between gases by 0.45 eV on average, or 18% (HSE06 by 0.30 eV). The scale of Co is set in a metallic crystal, and carries over to other materials less well. On such scales r²SCAN's binding energies of gases were off from measurements by -0.1 to +0.1 eV for Sn, -1.2 to -0.3 eV for Ti, -1.1 to -0.3 eV for Cr, +0.3 to +0.4 eV for Fe and +0.2 to +0.9 eV for Co (at most 0.3%), and no other element was tested. A distance between such a line and another element's has that error too, and shifts between like compounds should be surer. On the molecules by which we chose the PAW files, r²SCAN's shifts differed on average from those of all-electron PySCF, whose whole core relaxes, by 0.04 eV for Co (5%; 2 molecules; 0.17 eV in the final-state part alone), 0.05 eV for C (1%; 10 molecules; 0.03 eV in the final-state part alone) and 0.07 eV for W (1%; 4 molecules; 0.03 eV in the final-state part alone). In tests on Al, Cu or Ru, a line moved by 0.02 eV on average and 0.07 at most with the holes twice as far apart, at the same coverage (6 holes, in PBEsol); by 0.01 eV on average and 0.02 at most with a finer k-mesh (6 holes, in PBEsol); by 0.04 eV on average and 0.14 at most with a cutoff of 600 eV and exact projectors (6 holes, in r²SCAN). At the top of a tall species the holes' distance moved one by 0.11 eV. No thicker slab of a metal was tested. No shift of a surface species from a free molecule was checked against measurements, and such a one also has the error of the face's vacuum level. The lines are for this coverage, and include the field of the species in the other cells. In three PBEsol tests outside metals, a quarter of the coverage moved a line by 0.14 to 0.37 eV, or 14 to 27% of the species' change to the vacuum level. A line also depends on its structure: bonds 0.02 Å shorter moved one molecule's Hf 4f by 0.22 eV.", "substrate": {"about": "Its own lines are of a hole in a supercell of 64 atoms of the bulk crystal, at the slab's calculated lattice. The scales' crystals have lattices of their own, so even a pure metal's line can differ a little from the one that sets its scale.", "binding_energy_eV": {"W 4f7/2": {"r²SCAN": 31.39, "RPBE": 31.39, "PBEsol": 31.39}}, "clean_face's_work_function_eV": {"r²SCAN": 4.92, "RPBE": 4.68, "PBEsol": 4.92}, "work_function_with_the_species_in_r²SCAN_eV": 4.04}, "lines": [{"line": "Co 2p3/2", "atom": "Co1", "which_is": "Co in C5H5Co, bonded to 5 C, and to 4 W of the surface", "atoms_like_it_with_itself": 1, "bond_lengths_ang": {"C": [2.09, 2.1, 2.1, 2.11, 2.11], "surface W": [2.37, 2.37, 2.78, 2.84]}, "height_over_the_clean_face's_outermost_heavy_atom_ang": 1.8, "binding_energy_eV": {"r²SCAN": 778.67, "RPBE": 778.71, "PBEsol": 778.73}, "shifts": [{"from": "free CoCp(CO)2's Co bonded to 7 C", "eV": {"r²SCAN": -2.88, "RPBE": -2.94, "PBEsol": -2.78}, "initial-state_part_in_r²SCAN_eV": 0.33, "final-state_part_in_r²SCAN_eV": -3.21}], "in_r²SCAN": {"bader_charge_without_and_with_the_hole_e": [-0.18, -0.17], "species'_gain_of_bader_electrons_with_the_hole": 0.95, "correction_for_the_hole's_images_already_included_eV": 0.0}}, {"line": "C 1s", "atom": "C2", "which_is": "C in C5H5, bonded to H and 2 C, and to W of the surface", "atoms_like_it_with_itself": 2, "bond_lengths_ang": {"H": [1.08], "C": [1.47, 1.49], "surface W": [2.13]}, "height_over_the_clean_face's_outermost_heavy_atom_ang": 2.2, "binding_energy_eV": {"r²SCAN": 283.66, "RPBE": 283.71, "PBEsol": 283.82}, "shifts": [{"from": "free CH4's C bonded to 4 H", "eV": {"r²SCAN": -2.27, "RPBE": -2.44, "PBEsol": -2.1}, "initial-state_part_in_r²SCAN_eV": 1.93, "final-state_part_in_r²SCAN_eV": -4.2}], "in_r²SCAN": {"bader_charge_without_and_with_the_hole_e": [-0.25, -1.2], "species'_gain_of_bader_electrons_with_the_hole": 0.89, "range_of_the_like_atoms'_initial-state_shifts_from_this_one_eV": [0.0, 0.06], "correction_for_the_hole's_images_already_included_eV": 0.0}}, {"line": "C 1s", "atom": "C3", "which_is": "C in C5H5, bonded to H and 2 C, and to W of the surface", "atoms_like_it_with_itself": 2, "bond_lengths_ang": {"H": [1.08], "C": [1.47, 1.48], "surface W": [2.36]}, "height_over_the_clean_face's_outermost_heavy_atom_ang": 2.1, "binding_energy_eV": {"r²SCAN": 284.21, "RPBE": 284.24, "PBEsol": 284.36}, "shifts": [{"from": "free CH4's C bonded to 4 H", "eV": {"r²SCAN": -1.72, "RPBE": -1.92, "PBEsol": -1.57}, "initial-state_part_in_r²SCAN_eV": 2.56, "final-state_part_in_r²SCAN_eV": -4.28}], "in_r²SCAN": {"bader_charge_without_and_with_the_hole_e": [-0.31, -1.23], "species'_gain_of_bader_electrons_with_the_hole": 0.88, "range_of_the_like_atoms'_initial-state_shifts_from_this_one_eV": [0.0, 0.24], "correction_for_the_hole's_images_already_included_eV": 0.0}}, {"line": "C 1s", "atom": "C4", "which_is": "C in C5H5, bonded to H and 2 C, and to 2 W of the surface", "atoms_like_it_with_itself": 1, "bond_lengths_ang": {"H": [1.08], "C": [1.47, 1.48], "surface W": [2.42, 2.5]}, "height_over_the_clean_face's_outermost_heavy_atom_ang": 2.1, "binding_energy_eV": {"r²SCAN": 284.26, "RPBE": 284.3, "PBEsol": 284.41}, "shifts": [{"from": "free CH4's C bonded to 4 H", "eV": {"r²SCAN": -1.66, "RPBE": -1.86, "PBEsol": -1.51}, "initial-state_part_in_r²SCAN_eV": 2.65, "final-state_part_in_r²SCAN_eV": -4.31}], "in_r²SCAN": {"bader_charge_without_and_with_the_hole_e": [-0.33, -1.21], "species'_gain_of_bader_electrons_with_the_hole": 0.86, "correction_for_the_hole's_images_already_included_eV": 0.0}}, {"line": "C 1s", "atom": "C5", "which_is": "C in C5H5Co, bonded to H, 2 C and Co", "atoms_like_it_with_itself": 5, "bond_lengths_ang": {"H": [1.08], "C": [1.42, 1.43], "Co": [2.1]}, "height_over_the_clean_face's_outermost_heavy_atom_ang": 3.5, "binding_energy_eV": {"r²SCAN": 284.47, "RPBE": 284.48, "PBEsol": 284.55}, "shifts": [{"from": "free CH4's C bonded to 4 H", "eV": {"r²SCAN": -1.45, "RPBE": -1.68, "PBEsol": -1.37}, "initial-state_part_in_r²SCAN_eV": 2.31, "final-state_part_in_r²SCAN_eV": -3.76}], "in_r²SCAN": {"bader_charge_without_and_with_the_hole_e": [-0.16, -1.25], "species'_gain_of_bader_electrons_with_the_hole": 0.78, "range_of_the_like_atoms'_initial-state_shifts_from_this_one_eV": [-0.05, 0.05], "correction_for_the_hole's_images_already_included_eV": -0.03}}, {"line": "W 4f7/2", "atom": "W6", "which_is": "surface W bonded to 10 W, and to 2 C of the species", "atoms_like_it_with_itself": 2, "bond_lengths_ang": {"W": "2.71 to 3.24", "species C": [2.36, 2.42]}, "height_over_the_clean_face's_outermost_heavy_atom_ang": 0.1, "binding_energy_eV": {"r²SCAN": 31.24, "RPBE": 31.25, "PBEsol": 31.26}, "shifts": [{"from": "the substrate's own line", "eV": {"r²SCAN": -0.15, "RPBE": -0.14, "PBEsol": -0.13}, "initial-state_part_in_r²SCAN_eV": 0.0, "final-state_part_in_r²SCAN_eV": -0.15}], "in_r²SCAN": {"bader_charge_without_and_with_the_hole_e": [0.21, -0.38], "correction_for_the_hole's_images_already_included_eV": 0.0}}, {"line": "W 4f7/2", "atom": "W7", "which_is": "surface W bonded to 10 W, and to C of the species", "atoms_like_it_with_itself": 2, "bond_lengths_ang": {"W": "2.64 to 3.22", "species C": [2.38]}, "height_over_the_clean_face's_outermost_heavy_atom_ang": 0.0, "binding_energy_eV": {"r²SCAN": 31.08, "RPBE": 31.11, "PBEsol": 31.11}, "shifts": [{"from": "the substrate's own line", "eV": {"r²SCAN": -0.31, "RPBE": -0.28, "PBEsol": -0.28}, "initial-state_part_in_r²SCAN_eV": -0.17, "final-state_part_in_r²SCAN_eV": -0.14}], "in_r²SCAN": {"bader_charge_without_and_with_the_hole_e": [0.13, -0.45], "range_of_the_like_atoms'_initial-state_shifts_from_this_one_eV": [0.0, 0.22], "correction_for_the_hole's_images_already_included_eV": 0.0}}, {"line": "W 4f7/2", "atom": "W8", "which_is": "surface W bonded to 10 W, and to Co of the species", "atoms_like_it_with_itself": 4, "bond_lengths_ang": {"W": "2.72 to 3.25", "species Co": [2.37]}, "height_over_the_clean_face's_outermost_heavy_atom_ang": 0.0, "binding_energy_eV": {"r²SCAN": 31.23, "RPBE": 31.24, "PBEsol": 31.25}, "shifts": [{"from": "the substrate's own line", "eV": {"r²SCAN": -0.16, "RPBE": -0.15, "PBEsol": -0.14}, "initial-state_part_in_r²SCAN_eV": -0.1, "final-state_part_in_r²SCAN_eV": -0.06}], "in_r²SCAN": {"bader_charge_without_and_with_the_hole_e": [0.11, -0.51], "range_of_the_like_atoms'_initial-state_shifts_from_this_one_eV": [-0.02, 0.06], "correction_for_the_hole's_images_already_included_eV": 0.0}}], "agreement_of_the_functionals": {"shifts_whose_sign_they_agree_on": 8, "shifts_whose_sign_they_disagree_on": 0, "their_mean_span": "0.20 eV, or 15% of the shifts' mean size"}, "clean_face's_top_atoms'_binding_energies_in_r²SCAN_eV": ["W bonded to 10 W, 0.0 Å deep: 31.16", "W bonded to 14 W, 2.2 Å deep: 31.40"], "structure": {"about": "In Å, with z along the outward normal. The atoms with lines are numbered, and the rest of the species and the slab's nearest atoms follow.", "cell_ang": [[10.951, 0.0, 0.0], [-3.65, 10.325, 0.0], [0.0, 0.0, 21.0]], "atoms": ["Co1 0.00 0.00 0.00", "C2 4.89 -1.04 0.45", "C3 4.08 0.19 0.34", "C4 4.98 1.37 0.35", "C5 0.86 0.74 1.77", "W6 3.70 1.31 -1.71", "W7 7.36 -1.36 -1.79", "W8 0.97 1.31 -1.72", "C 6.37 0.90 0.44", "C 6.27 -0.56 0.16", "H 4.68 2.30 0.82", "H 7.05 1.33 1.17", "H 7.11 -1.21 0.46", "H 4.69 -1.79 1.20", "H 3.10 0.23 0.78", "C -0.52 1.09 1.71", "C -1.28 -0.11 1.67", "C -0.38 -1.21 1.69", "C 0.94 -0.68 1.73", "H 1.68 1.44 1.83", "H -0.91 2.10 1.70", "H -2.35 -0.18 1.64", "H -0.65 -2.25 1.66", "H 1.85 -1.27 1.76", "W 6.48 1.28 -1.65", "W 4.57 -1.30 -1.64", "W -0.90 -1.34 -1.73", "W 6.41 -2.59 -3.93", "W 8.25 -0.01 -3.92", "W 8.24 -3.90 -1.78", "W 4.62 2.56 -3.93", "W 1.89 2.57 -3.94", "W 2.78 -0.02 -3.91", "W -1.76 1.28 -1.73", "W 0.04 3.88 -1.77", "W 2.78 3.88 -1.78", "W 0.04 -0.01 -3.93", "W 1.81 -1.32 -1.75", "W 9.16 -2.61 -3.96", "W -0.86 2.56 -3.92", "W 5.51 -0.01 -3.95", "W 5.50 -3.90 -1.77", "W 5.52 3.88 -1.80"]}, "run_times": ["the ground state of a slab in VASP, in PBEsol and then RPBE and then r²SCAN (85 atoms): 6,030 s on 16 vCPUs (AMD EPYC).", "a core hole of a slab in VASP, in PBEsol and then RPBE and then r²SCAN, 8 runs (85 atoms): 3,715 to 7,213 s each on 16 vCPUs (AMD EPYC, Intel Xeon)."]}